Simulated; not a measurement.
{"formula": "AgGeF5", "space_group": "C2/c", "property": "infrared spectrum", "method": {"name": "r²SCAN, from the harmonic vibrations at Γ and the Born charges", "program": "dft", "known_error": "In our tests of r²SCAN on 200 measured infrared and Raman lines of 41 crystals, half of the frequencies were within 1.6% and nine in ten within 7%, soft ones worst, but no intensity was compared with a measurement."}, "notes": ["By symmetry, the optical modes are 8Ag + 10Bg, seen in Raman spectra alone; and 10Au + 11Bu, seen in infrared spectra alone.", "Only a few kinds of bond are examined in naming a mode's motion, so it may also stretch others.", "The lines are at their harmonic, transverse frequencies. Stability away from Γ wasn't calculated. Intensities are areas, averaged over directions and for a mole of the formula as it's written. A relative one has the largest as 100, and is null where symmetry forbids the line. Brackets give the direction of the field that is absorbed. Only the main shares of the kinetic energy are given.", "The remaining notes are on the crystal's structure and ground state.", "r²SCAN puts Cu's and Ag's filled d levels too high, so such a compound's gap is typically 1 to 2 eV too narrow, and can close."], "caution": "Some of these results are doubtful; see the notes after them.", "values": {"infrared_active_lines": 21, "strongest_line_cm-1": 206, "its_intensity_km_per_mol": 367, "total_intensity_km_per_mol": 1539, "highest_polar_longitudinal_frequency_cm-1": 696, "lines": [{"frequency_cm-1": 45, "symmetry": "Bg", "relative_intensity": null, "raman_active": true, "kinetic_energy": "F 67%, Ag 33%"}, {"frequency_cm-1": 69, "symmetry": "Bg", "relative_intensity": null, "raman_active": true, "kinetic_energy": "Ag 53%, F 47%"}, {"frequency_cm-1": 73, "symmetry": "Bu (⊥ b)", "relative_intensity": 2, "raman_active": false, "kinetic_energy": "Ag 49%, Ge 29%, F 23%"}, {"frequency_cm-1": 78, "symmetry": "Ag", "relative_intensity": null, "raman_active": true, "kinetic_energy": "Ag 99%"}, {"frequency_cm-1": 84, "symmetry": "Au (∥ b)", "relative_intensity": 7, "raman_active": false, "kinetic_energy": "Ag 59%, F 25%, Ge 16%"}, {"frequency_cm-1": 96, "symmetry": "Bg", "relative_intensity": null, "raman_active": true, "kinetic_energy": "Ag 52%, F 48%"}, {"frequency_cm-1": 102, "symmetry": "Ag", "relative_intensity": null, "raman_active": true, "kinetic_energy": "F 100%"}, {"frequency_cm-1": 109, "symmetry": "Bg", "relative_intensity": null, "raman_active": true, "kinetic_energy": "Ag 61%, F 39%"}, {"frequency_cm-1": 115, "symmetry": "Bu (⊥ b)", "relative_intensity": 9, "raman_active": false, "kinetic_energy": "Ag 55%, F 30%"}, {"frequency_cm-1": 127, "symmetry": "Bu (⊥ b)", "relative_intensity": 2, "raman_active": false, "kinetic_energy": "F 51%, Ge 36%"}, {"frequency_cm-1": 131, "symmetry": "Au (∥ b)", "relative_intensity": 0, "raman_active": false, "kinetic_energy": "F 57%, Ge 43%"}, {"frequency_cm-1": 170, "symmetry": "Ag", "relative_intensity": null, "raman_active": true, "kinetic_energy": "F 100%"}, {"frequency_cm-1": 173, "symmetry": "Bu (⊥ b)", "relative_intensity": 7, "raman_active": false, "kinetic_energy": "F 91%"}, {"frequency_cm-1": 186, "symmetry": "Au (∥ b)", "relative_intensity": 1, "raman_active": false, "kinetic_energy": "F 90%"}, {"frequency_cm-1": 187, "symmetry": "Bg", "relative_intensity": null, "raman_active": true, "kinetic_energy": "F 99%"}, {"frequency_cm-1": 200, "symmetry": "Au (∥ b)", "relative_intensity": 0, "raman_active": false, "kinetic_energy": "F 76%, Ge 23%"}, {"frequency_cm-1": 206, "symmetry": "Bu (⊥ b)", "relative_intensity": 100, "raman_active": false, "kinetic_energy": "F 55%, Ge 44%"}, {"frequency_cm-1": 212, "symmetry": "Ag", "relative_intensity": null, "raman_active": true, "kinetic_energy": "F 100%"}, {"frequency_cm-1": 237, "symmetry": "Bu (⊥ b)", "relative_intensity": 3, "raman_active": false, "kinetic_energy": "F 98%"}, {"frequency_cm-1": 275, "symmetry": "Au (∥ b)", "relative_intensity": 6, "raman_active": false, "kinetic_energy": "F 91%"}, {"frequency_cm-1": 305, "symmetry": "Bu (⊥ b)", "relative_intensity": 1, "raman_active": false, "kinetic_energy": "F 75%, Ge 24%"}, {"frequency_cm-1": 314, "symmetry": "Bg", "relative_intensity": null, "raman_active": true, "kinetic_energy": "F 100%"}, {"frequency_cm-1": 333, "symmetry": "Au (∥ b)", "relative_intensity": 0, "raman_active": false, "kinetic_energy": "F 75%, Ge 25%"}, {"frequency_cm-1": 340, "symmetry": "Bu (⊥ b)", "relative_intensity": 36, "raman_active": false, "kinetic_energy": "F 70%, Ge 30%"}, {"frequency_cm-1": 346, "symmetry": "Ag", "relative_intensity": null, "raman_active": true, "kinetic_energy": "F 100%"}, {"frequency_cm-1": 351, "symmetry": "Bg", "relative_intensity": null, "raman_active": true, "kinetic_energy": "F 100%"}, {"frequency_cm-1": 357, "symmetry": "Au (∥ b)", "relative_intensity": 10, "raman_active": false, "kinetic_energy": "F 71%, Ge 29%"}, {"frequency_cm-1": 362, "symmetry": "Ag", "relative_intensity": null, "raman_active": true, "kinetic_energy": "F 100%"}, {"frequency_cm-1": 428, "symmetry": "Au (∥ b)", "relative_intensity": 12, "raman_active": false, "kinetic_energy": "Ge 60%, F 40%", "motion": "stretches Ge–F"}, {"frequency_cm-1": 464, "symmetry": "Bg", "relative_intensity": null, "raman_active": true, "kinetic_energy": "F 100%", "motion": "stretches Ge–F"}, {"frequency_cm-1": 507, "symmetry": "Ag", "relative_intensity": null, "raman_active": true, "kinetic_energy": "F 100%", "motion": "stretches Ge–F"}, {"frequency_cm-1": 514, "symmetry": "Bu (⊥ b)", "relative_intensity": 50, "raman_active": false, "kinetic_energy": "F 97%", "motion": "stretches Ge–F"}, {"frequency_cm-1": 516, "symmetry": "Bg", "relative_intensity": null, "raman_active": true, "kinetic_energy": "F 100%", "motion": "stretches Ge–F"}, {"frequency_cm-1": 625, "symmetry": "Ag", "relative_intensity": null, "raman_active": true, "kinetic_energy": "F 100%", "motion": "stretches Ge–F"}, {"frequency_cm-1": 628, "symmetry": "Au (∥ b)", "relative_intensity": 48, "raman_active": false, "kinetic_energy": "F 70%, Ge 30%", "motion": "stretches Ge–F"}, {"frequency_cm-1": 633, "symmetry": "Bu (⊥ b)", "relative_intensity": 18, "raman_active": false, "kinetic_energy": "F 71%, Ge 29%", "motion": "stretches Ge–F"}, {"frequency_cm-1": 639, "symmetry": "Bu (⊥ b)", "relative_intensity": 80, "raman_active": false, "kinetic_energy": "F 71%, Ge 29%", "motion": "stretches Ge–F"}, {"frequency_cm-1": 641, "symmetry": "Bg", "relative_intensity": null, "raman_active": true, "kinetic_energy": "F 100%", "motion": "stretches Ge–F"}, {"frequency_cm-1": 645, "symmetry": "Au (∥ b)", "relative_intensity": 25, "raman_active": false, "kinetic_energy": "F 72%, Ge 28%", "motion": "stretches Ge–F"}]}, "structure": {"cell": {"a": 8.559, "b": 9.719, "c": 6.117, "beta": 125.13}, "sites": [["Ag", "4e", 0, 0.1296, 0.25], ["Ge", "4c", 0.25, 0.25, 0], ["F", "4e", 0, 0.6821, 0.25], ["F", "8f", 0.1588, 0.0887, 0.0122], ["F", "8f", 0.2378, 0.3068, 0.2651]], "relaxed_in": "r²SCAN", "starting_structure": "a calculated one from the Alexandria database"}, "ground_state": {"method": "r²SCAN", "program": "dft", "energy_above_hull_meV_per_atom": 0, "magnetic_order": "none"}, "notes_on_the_results": {"notes": ["The second strongest line, at 639 cm⁻¹, is 80% as strong as the strongest, so a small error could make them change places.", "The Born charges, as means over directions and each element's atoms, are 1.38 for Ag, 3.68 for Ge and −1.01 for F. A line's dipole needn't follow from the mean Born charges, since their principal values run from −2.12 to −0.58 for F."]}, "run_times": {"this_property": ["r²SCAN DFPT Γ-point phonons, permittivity and Born charges with their ground state (14 atoms, 80 k-points, further k-points of its own for the field's response): 54 s on 16 vCPUs (AMD EPYC)."]}}